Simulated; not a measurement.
{"formula": "FeGeSbO6", "space_group": "P4_2nm", "property": "electronic permittivity and Born charges", "method": {"name": "HSE06 perturbation theory, with the ions held, on the structure from r²SCAN+U (U = 2.5 eV on Fe), in its magnetic order and averaged over that order's domains", "program": "dft", "known_error": "In our tests of HSE06 on 15 magnetic insulators, beside four in which it gave no value or didn't finish, the electronic permittivity was typically 6% from the measured one, and no crystal's mean error was much over 10%, except in two compounds of Eu, whose values were 20 and 51% too high."}, "notes": ["The indices and the reflectance, at normal incidence, hold well below the gap and above the vibrations, and the polarisability is by Clausius and Mossotti's relation. A single permittivity is a mean over directions, and the single index and the reflectance follow from the mean electronic permittivity. The principal indices are listed lowest first, and the birefringence is their spread.", "Tensors have x along a and y in the plane of a and b, and a Born tensor is that of the atom at its site's listed position, with a row for each direction of the field. An element's sites are numbered in the structure's order.", "The structure's stability wasn't tested in HSE06.", "The values leave out spin–orbit coupling.", "The remaining notes are on the crystal's structure and ground state.", "In our tests on oxides, the gap in r²SCAN with a U missed measured ones by 0.5 eV on average, and was about as often too wide as too narrow.", "r²SCAN+U can choose the wrong magnetic order, or give one to a crystal that really has none."], "structure": {"cell": {"a": 4.569, "c": 9.025}, "sites": [["Fe", "2a", 0, 0, 0], ["Ge", "2a", 0, 0, 0.3323], ["Sb", "2a", 0, 0, 0.6668], ["O", "4c", 0.1918, 0.1918, 0.1741], ["O", "4c", 0.1893, 0.1893, 0.4936], ["O", "4c", 0.2037, 0.2037, 0.8306]], "relaxed_in": "r²SCAN+U (U = 2.5 eV on Fe)", "starting_structure": "a guess, made by putting other elements into another crystal's structure, and relaxing or resizing it with learned potentials"}, "values": {"electronic_permittivity": 4.4, "refractive_index": 2.1, "principal_refractive_indices": [2.056, 2.056, 2.179], "birefringence": 0.123, "reflectance_below_the_gap": 0.126, "electronic_polarisability_Å3_per_formula_unit": 11.9, "electronic_permittivity_tensor": [[4.23, 0, 0], [0, 4.23, 0], [0, 0, 4.75]], "born_charges_e": [{"site": "Fe", "mean": 3.93, "tensor": [[3.71, -0.46, 0], [-0.46, 3.71, 0], [0, 0, 4.37]]}, {"site": "Ge", "mean": 4.46, "tensor": [[4.36, -0.62, 0], [-0.62, 4.36, 0], [0, 0, 4.66]]}, {"site": "Sb", "mean": 5.07, "tensor": [[4.96, -0.63, 0], [-0.63, 4.96, 0], [0, 0, 5.28]]}, {"site": "O1", "mean": -2.28, "tensor": [[-2.22, -0.85, 0.02], [-0.85, -2.22, 0.02], [-0.1, -0.1, -2.4]]}, {"site": "O2", "mean": -2.22, "tensor": [[-2.15, -0.81, 0.01], [-0.81, -2.15, 0.01], [-0.03, -0.03, -2.34]]}, {"site": "O3", "mean": -2.23, "tensor": [[-2.14, -0.81, 0.03], [-0.81, -2.14, 0.03], [0.08, 0.08, -2.41]]}]}, "ground_state": {"method": "r²SCAN+U", "program": "dft", "energy_above_hull_meV_per_atom": 8, "magnetic_order": "antiferromagnetic"}, "run_times": {"this_property": ["HSE06 single point (36 atoms, 12 k-points, spin-polarised): 81 s on 16 vCPUs (AMD EPYC).", "HSE06 DFPT permittivity and Born charges with their ground state (36 atoms, 12 k-points, further k-points of its own for the field's response, spin-polarised): 8.0 min on 32 vCPUs (AMD EPYC).", "Together these used 4.6 vCPU-hours."]}}